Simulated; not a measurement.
{"formula": "AcAsS3", "space_group": "Pna2_1", "property": "electric field gradients and quadrupole couplings", "method": {"name": "r²SCAN+rVV10", "program": "dft", "known_error": "In our tests on 74 crystals, 83 quadrupole couplings of various elements lay typically 10% from the measured ones, and within 25% four times in five, though small ones can be far off."}, "notes": ["The gradients are for atoms at rest. Vzz is the tensor's principal value of largest size. A coupling is the size of eQVzz/h, for the isotope's tabulated quadrupole moment Q (Stone, IAEA, INDC(NDS)-0833, 2021). A site's number counts its element's sites in the structure's order.", "We haven't compared a gradient at Ac with measurement, so the known error doesn't cover it.", "The values leave out spin–orbit coupling.", "The remaining notes are on the crystal's structure and ground state.", "The gap in r²SCAN+rVV10 is typically 20 to 30% too narrow, by our tests."], "structure": {"cell": {"a": 7.671, "b": 6.545, "c": 9.817}, "sites": [["Ac", "4a", 0.1093, 0.0428, 0], ["As", "4a", 0.0498, 0.5351, 0.2189], ["S", "4a", 0.0127, 0.3908, 0.4986], ["S", "4a", 0.1759, 0.8285, 0.2957], ["S", "4a", 0.1979, 0.8465, 0.6936]], "relaxed_in": "r²SCAN+rVV10", "starting_structure": "a calculated one from the Alexandria database"}, "values": {"sites": {"Ac": {"Vzz_1e21_V_per_m2": -10.1, "asymmetry": 0.54}, "As": {"Vzz_1e21_V_per_m2": -12.5, "asymmetry": 0.27, "Vzz_axis": "at 60° to its shortest bond (to S)", "isotope": "75As", "quadrupole_coupling_size_MHz": 93.7, "highest_NQR_line_MHz": 47.4}, "S1": {"Vzz_1e21_V_per_m2": 13.7, "asymmetry": 0.25, "isotope": "33S", "quadrupole_coupling_size_MHz": 23.0, "highest_NQR_line_MHz": 11.6}, "S2": {"Vzz_1e21_V_per_m2": 13.9, "asymmetry": 0.1, "isotope": "33S", "quadrupole_coupling_size_MHz": 23.4, "highest_NQR_line_MHz": 11.7}, "S3": {"Vzz_1e21_V_per_m2": 13.9, "asymmetry": 0.29, "isotope": "33S", "quadrupole_coupling_size_MHz": 23.3, "highest_NQR_line_MHz": 11.8}}}, "ground_state": {"method": "r²SCAN+rVV10", "program": "dft", "energy_above_hull_meV_per_atom": 0, "magnetic_order": "none"}, "notes_on_the_results": {"notes": ["By Löwdin's projections, As's p orbital along the axis of Vzz holds 1.03 electrons, and the two across it 0.82 each on average. These counts move charge from anions to cations, so they compare only between sites with like neighbours, and to about 0.03 electron. In our tests such counts followed large changes of a gradient, but not always those of about 10%."]}, "run_times": {"this_property": ["r²SCAN+rVV10 single point with electric field gradients (20 atoms, 72 k-points): 31 s on 16 vCPUs (Intel Xeon).", "r²SCAN+rVV10 single point (20 atoms, 72 k-points): 47 s on 16 vCPUs (Intel Xeon).", "Together these used 21 vCPU-minutes."]}}